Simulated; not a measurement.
{"material": "amorphous In₇₀Ge₂₄Zr₆ oxide", "family": "amorphous oxide semiconductors", "design": {"base": "In", "second": "Zr", "second_percent": 6, "third": "Ge", "third_percent": 24, "fourth": null, "fourth_percent": 0}, "nominal_atomic_percent": {"Ge": 9.06, "In": 26.42, "O": 62.26, "Zr": 2.26}, "method": "One cell of this glass, which learned potentials quenched from the melt and DFT then relaxed. One cell's values scatter about the glass's. Springs kept the hot anions from pairing. So fast a quench leaves more disorder than a real glass has, and the composition may really crystallise or unmix. VASP then calculated the cells in r²SCAN+rVV10 at one k-point, without spin. A cell counts as relaxed if no force is over 0.15 eV/Å. A learned potential proposes how the ions follow a strain or a field, and directions in which it slides are pinned. That can leave one cell's modulus a fifth too high. The moduli are Voigt's averages, an upper bound. Neighbours are counted within 1.32 times the cation's usual distance to its three nearest anions, and their means are over the cations. The mean bond length averages each kind of bond's median. The formation energy is from the elements' crystals and molecules, whose runs had their own cutoff and k-meshes, with no correction. The electrons' responses are plain r²SCAN's. The spectrum is of independent electrons on a finer mesh, with the empty bands raised by HSE06's shift. Tauc's line is fitted where α is 30,000 to 200,000 per cm, and no gap is given where it ends well below the cells' lowest transitions. The index is at 633 nm, from ε∞ in a finite field, with that spectrum's dispersion.", "check_against_measurements": {"summary": "Against measurements on dense films and bulk glasses of oxides and oxynitrides, this method's mean error, and its root-mean-square error in a change, were: density 1% low and 5% (45 cases); Young's modulus 18% low and 21% (29 cases); index 1% high and 3% (34 cases); dielectric constant κ 3% low and 37% (76 cases); Tauc gap 13% low and 23% (31 cases, and 1 with no value). Over amorphous materials of all sorts, they were 1% high and 2% for 50 bond lengths, and 1% high and 13% for 53 coordination numbers. No formation energy or thermal conductivity was compared.", "properties": {"density": {"bar": "met", "least_change_taken_as_resolved": "12%"}, "Young's modulus": {"bar": "missed, with an error in a change of 21% (23% among films), against a bar of 11% and 64% for predicting no change", "least_change_taken_as_resolved": "26%"}, "refractive index": {"bar": "missed, with an error in a change of 4.1% among films, against a bar of 3.5% and 19% for predicting no change", "least_change_taken_as_resolved": "7%"}, "dielectric constant κ": {"bar": "missed, with an error in a change of 37% (45% among films), against a bar of 15% and 90% for predicting no change", "least_change_taken_as_resolved": "57%"}, "mean bond length": {"bar": "missed, with an error in a change of 2.7% among films, against a bar of 2% and 22% for predicting no change", "least_change_taken_as_resolved": "4%"}, "mean coordination number": {"bar": "missed, with an error in a change of 13% (15% among films), against a bar of 10% and 69% for predicting no change", "least_change_taken_as_resolved": "17%"}}}, "atoms_in_the_cell": {"Ge": 9, "In": 26, "O": 61, "Zr": 2}, "density_g_per_cm3": 6.222, "youngs_modulus_gpa": 111.263, "mean_coordination": 5.486, "mean_bond_length_angstrom": 2.098, "formation_energy_ev_per_atom": -1.887, "bulk_modulus_gpa": 98.507, "shear_modulus_gpa": 42.41, "failures": [], "structure_from_the_learned_potential": {"cubic_cell_side_angstrom": 10.874, "positions_angstrom": {"Ge": [[8.946, 3.807, 7.71], [5.627, 3.234, 0.348], [2.494, 5.966, 4.57], [8.663, 2.651, 0.894], [2.197, 9.135, 1.617], [4.121, 10.146, 7.275], [1.284, 2.089, 2.575], [4.4, 6.708, 6.63], [1.229, 7.671, 8.284]], "In": [[4.158, 2.341, 8.631], [9.701, 10.712, 1.476], [3.178, 5.378, 9.774], [9.761, 5.753, 9.931], [8.314, 5.689, 1.691], [7.573, 5.836, 5.025], [1.903, 0.114, 10.263], [4.292, 0.045, 3.807], [5.302, 5.309, 2.62], [6.787, 8.798, 6.076], [10.11, 0.658, 8.027], [7.79, 8.799, 9.759], [1.812, 8.934, 5.035], [6.324, 5.819, 9.564], [1.194, 5.911, 1.8], [4.819, 3.423, 5.66], [9.679, 0.059, 4.625], [6.867, 9.094, 2.639], [1.756, 1.369, 5.718], [9.474, 8.462, 7.192], [6.129, 0.3, 0.266], [1.543, 4.151, 7.222], [0.62, 3.067, 10.332], [9.978, 7.687, 3.578], [4.019, 8.568, 9.97], [10.434, 4.139, 4.585]], "O": [[4.938, 4.067, 9.816], [0.695, 8.317, 6.74], [7.519, 7.928, 7.889], [3.13, 2.613, 6.647], [8.582, 2.064, 7.683], [1.242, 6.965, 3.658], [2.178, 6.222, 8.085], [8.038, 4.819, 8.785], [0.202, 0.124, 6.248], [10.713, 1.168, 3.037], [8.812, 9.564, 3.122], [2.866, 9.487, 3.198], [5.795, 9.464, 4.364], [8.362, 10.371, 6.306], [1.773, 1.94, 0.893], [5.223, 3.086, 2.086], [2.43, 3.538, 9.031], [9.246, 5.635, 3.739], [7.976, 6.824, 10.57], [4.238, 8.41, 7.618], [0.753, 9.998, 0.989], [1.155, 5.257, 5.504], [4.713, 1.718, 10.608], [6.829, 6.875, 2.816], [5.9, 6.912, 5.71], [5.51, 1.581, 4.798], [8.643, 7.713, 5.365], [6.377, 4.936, 0.788], [7.168, 2.384, 10.76], [0.792, 3.795, 2.851], [10.12, 6.826, 1.548], [5.858, 2.596, 7.317], [9.478, 9.804, 8.893], [10.544, 4.097, 8.485], [2.547, 1.551, 3.742], [8.139, 1.226, 1.979], [3.281, 5.436, 3.045], [9.581, 4.159, 0.367], [1.25, 5.108, 10.772], [2.303, 7.534, 1.022], [3.733, 5.166, 5.756], [0.29, 2.827, 6.024], [8.152, 1.666, 4.743], [3.191, 7.43, 5.424], [7.803, 9.799, 0.718], [0.878, 1.348, 9.028], [8.814, 4.445, 6.094], [10.466, 7.227, 8.762], [3.371, 10.01, 0.542], [5.808, 9.606, 9.832], [4.582, 6.718, 10.541], [9.9, 1.602, 0.152], [0.16, 9.4, 4.05], [8.107, 3.615, 2.351], [2.016, 8.881, 9.261], [3.505, 0.258, 8.563], [3.171, 10.478, 5.789], [5.782, 0.285, 2.336], [5.788, 10.561, 6.969], [6.252, 4.259, 4.305], [4.859, 5.78, 8.02]], "Zr": [[7.05, 1.217, 6.382], [6.83, 2.17, 3.201]]}}, "structure_relaxed_by_dft": {"cubic_cell_side_angstrom": 10.859, "positions_angstrom": {"Ge": [[8.925, 3.811, 7.716], [5.618, 3.229, 0.347], [2.467, 5.954, 4.574], [8.665, 2.621, 0.887], [2.203, 9.117, 1.615], [4.117, 10.143, 7.268], [1.293, 2.091, 2.567], [4.377, 6.704, 6.628], [1.232, 7.67, 8.275]], "In": [[4.15, 2.356, 8.617], [9.688, 10.673, 1.463], [3.181, 5.385, 9.776], [9.784, 5.767, 9.964], [8.294, 5.67, 1.694], [7.553, 5.833, 5.016], [1.935, 0.131, 10.247], [4.293, 0.05, 3.807], [5.282, 5.301, 2.611], [6.774, 8.786, 6.067], [10.109, 0.657, 8.026], [7.781, 8.785, 9.745], [1.804, 8.932, 5.024], [6.33, 5.827, 9.555], [1.202, 5.882, 1.809], [4.802, 3.419, 5.644], [9.667, 0.059, 4.61], [6.85, 9.068, 2.627], [1.747, 1.362, 5.714], [9.463, 8.451, 7.176], [6.08, 0.286, 0.264], [1.534, 4.142, 7.212], [0.619, 3.064, 10.306], [9.957, 7.675, 3.564], [4.026, 8.55, 9.94], [10.387, 4.107, 4.574]], "O": [[4.934, 4.072, 9.801], [0.697, 8.305, 6.724], [7.506, 7.904, 7.879], [3.12, 2.609, 6.634], [8.57, 2.059, 7.694], [1.221, 6.959, 3.657], [2.194, 6.225, 8.071], [8.031, 4.814, 8.809], [0.205, 0.105, 6.243], [10.703, 1.173, 3.024], [8.792, 9.534, 3.114], [2.87, 9.478, 3.197], [5.778, 9.442, 4.352], [8.35, 10.362, 6.291], [1.783, 1.943, 0.88], [5.203, 3.09, 2.088], [2.429, 3.547, 9.023], [9.228, 5.624, 3.729], [7.976, 6.824, 10.568], [4.229, 8.404, 7.607], [0.766, 9.986, 0.971], [1.115, 5.242, 5.5], [4.685, 1.72, 10.597], [6.81, 6.864, 2.817], [5.882, 6.901, 5.707], [5.508, 1.581, 4.792], [8.632, 7.7, 5.354], [6.383, 4.927, 0.789], [7.154, 2.36, 10.754], [0.79, 3.796, 2.848], [10.11, 6.795, 1.521], [5.85, 2.608, 7.307], [9.453, 9.793, 8.882], [10.535, 4.104, 8.467], [2.557, 1.561, 3.74], [8.15, 1.209, 1.989], [3.257, 5.418, 3.042], [9.592, 4.116, 0.354], [1.238, 5.115, 10.749], [2.307, 7.508, 1.028], [3.71, 5.154, 5.756], [0.269, 2.804, 6.014], [8.149, 1.676, 4.735], [3.173, 7.422, 5.416], [7.769, 9.775, 0.719], [0.902, 1.356, 8.998], [8.774, 4.431, 6.089], [10.453, 7.224, 8.753], [3.394, 9.99, 0.545], [5.802, 9.603, 9.779], [4.601, 6.718, 10.563], [9.889, 1.56, 0.12], [0.162, 9.397, 4.017], [8.107, 3.603, 2.347], [2.02, 8.887, 9.249], [3.502, 0.273, 8.556], [3.171, 10.473, 5.78], [5.784, 0.302, 2.338], [5.786, 10.553, 6.95], [6.238, 4.256, 4.294], [4.851, 5.786, 8.027]], "Zr": [[7.052, 1.23, 6.386], [6.823, 2.162, 3.193]]}}, "run_times": ["melt and quench on the learned potential PET-MAD-S 1.6 (with VASP's single points, to correct its pressure), 6 runs (98 to 101 atoms): 2,573 to 5,085 s each on 16 vCPUs (AMD EPYC, Intel Xeon).", "r²SCAN+rVV10 relaxation in VASP, 6 runs (98 to 101 atoms): 865 to 4,710 s each on 16 vCPUs (AMD EPYC, Intel Xeon).", "r²SCAN response to a field in VASP, 4 runs (98 to 101 atoms): 1,329 to 2,386 s each on 16 vCPUs (AMD EPYC, Intel Xeon).", "r²SCAN+rVV10 force constants in VASP, 4 runs (98 to 101 atoms): 1,184 to 2,082 s each on 16 vCPUs (AMD EPYC, Intel Xeon).", "r²SCAN+rVV10 elastic constants in VASP, 6 runs (98 to 101 atoms): 2,171 to 3,164 s each on 16 vCPUs (AMD EPYC, Intel Xeon).", "HSE06 levels in VASP, 4 runs (98 to 101 atoms): 228 to 438 s each on 16 vCPUs (AMD EPYC, Intel Xeon).", "r²SCAN optical spectrum in VASP, 4 runs (98 to 101 atoms): 1,092 to 2,012 s each on 16 vCPUs (AMD EPYC, Intel Xeon)."]}